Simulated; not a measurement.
{"formula": "Ca3Ir2Cu2Si4", "space_group": "Immm", "property": "electric field gradients and quadrupole couplings", "method": {"name": "r²SCAN", "program": "dft", "known_error": "These runs use's own PAW data, which differ from the ground state's."}, "notes": ["The gradients are for atoms at rest. Vzz is the tensor's principal value of largest size. A coupling is the size of eQVzz/h, for the isotope's tabulated quadrupole moment Q (Stone, IAEA, INDC(NDS)-0833, 2021). A site's number counts its element's sites in the structure's order.", "Spin–orbit coupling is left out, which can move the gradients at and beside Ir. In our tests it moved some heavy elements' by next to nothing, and Bi's in Bi₂Se₃ by over half."], "caution": "Some of these results are doubtful; see the notes after them.", "structure": {"cell": {"a": 4.096, "b": 4.124, "c": 23.751}, "sites": [["Ca", "2a", 0, 0, 0], ["Ca", "4j", 0.5, 0, 0.1457], ["Ir", "4i", 0, 0, 0.2493], ["Cu", "4j", 0.5, 0, 0.4024], ["Si", "4i", 0, 0, 0.4506], ["Si", "4j", 0.5, 0, 0.3025]], "relaxed_in": "r²SCAN", "starting_structure": "a guess, made by putting other elements into another crystal's structure, and relaxing or resizing it with learned potentials"}, "values": {"sites": {"Ca1": {"Vzz_1e21_V_per_m2": -0.48, "asymmetry": 0.45, "isotope": "43Ca", "quadrupole_coupling_size_MHz": 0.47, "highest_NQR_line_MHz": 0.099}, "Ca2": {"Vzz_1e21_V_per_m2": -1.16, "asymmetry": 0.82, "isotope": "43Ca", "quadrupole_coupling_size_MHz": 1.14, "highest_NQR_line_MHz": 0.227}, "Ir": {"Vzz_1e21_V_per_m2": 14.8, "asymmetry": 0.02, "Vzz_axis": "along c", "isotope": "191Ir", "quadrupole_coupling_size_MHz": 291, "highest_NQR_line_MHz": 146}, "Cu": {"Vzz_1e21_V_per_m2": 7.15, "asymmetry": 0.14, "isotope": "63Cu", "quadrupole_coupling_size_MHz": 38.0, "highest_NQR_line_MHz": 19.1}, "Si1": {"Vzz_1e21_V_per_m2": -1.56, "asymmetry": 0.54}, "Si2": {"Vzz_1e21_V_per_m2": -1.54, "asymmetry": 0.33}}}, "ground_state": {"method": "r²SCAN", "program": "dft", "energy_above_hull_meV_per_atom": 0, "magnetic_order": "none"}, "notes_on_the_results": {"notes": ["By Löwdin's projections in the DFT code, Ir's d orbitals hold 8.13 electrons, and dxy + dx²−y² − (dxz + dyz)/2 − dz² is −0.24, with z along the axis of Vzz. These counts move charge from anions to cations, so they compare only between sites with like neighbours, and to about 0.03 electron. A positive imbalance makes Vzz more positive, but uneven p orbitals, which aren't counted, often outweigh it.", "The gradient at Ir is less sure than the known error says.", "At Ca1, Ca2, Cu, Si1 and Si2, a coarser mesh of k-points may change the gradient by up to a quarter, or by 0.04 × 10²¹ V/m² where it is small.", "Where the asymmetry is near 1, Vzz's sign and axis say little."]}, "run_times": {"this_property": ["r²SCAN single point with electric field gradients (11 atoms, 960 k-points): 2.5 min on 4 vCPUs (Intel Xeon).", "r²SCAN single point with electric field gradients on a coarser k-mesh as a check (11 atoms, 480 k-points): 67 s on 4 vCPUs (Intel Xeon).", "r²SCAN single point (11 atoms, 480 k-points): 35 s on 4 vCPUs (AMD EPYC).", "Together these used 17 vCPU-minutes."]}}